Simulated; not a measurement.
{"formula": "LaPt", "space_group": "Cmcm", "property": "electron–phonon coupling and superconductivity", "method": {"name": "Harmonic phonons and their coupling to the electrons by linear response in r²SCAN, without spin–orbit coupling, and then the isotropic Eliashberg equations, with an assumed μ* of 0.13, the conventional value (arXiv:cond-mat/9604124), which we take at the phonons' root mean square energy", "program": "dft", "known_error": "In our tests on 39 superconductors it gave 0.3 to 5.5 times the measured transition temperature, and typically 1.3 times, on 20 its λ was typically 1.5 times the value inferred from experiment, and a few metals that hardly superconduct, or don't, got transitions of up to 12 K."}, "notes": ["The mesh of phonons stands for a supercell 11 Å wide. The electrons' smearing of 0.4 eV, with which the phonons were calculated, can hide a weak charge-density wave. For the sums over the Fermi surface, the phonons and their coupling were interpolated onto a much denser mesh.", "Spin–orbit coupling is left out, which may matter with Pt.", "Our own script gets the gap at 0 K, which is Δ and not 2Δ, from the isotropic transition by Mitrović's fit, the coherence length from that gap, and the penetration depth from λ and the plasma energy, as means over directions for a crystal without defects."], "caution": "Some of these results are doubtful; see the notes after them.", "values": {"electron_phonon_coupling_lambda": 0.45, "lambda_by_the_element_that_moves": {"La": 0.22, "Pt": 0.24}, "three_lowest_branches_share_of_lambda_percent": 41, "most_strongly_coupled_share_of_the_zone_that_gives_half_of_lambda_percent": 44, "superconducting_temperature_K": 0.35, "superconducting_temperature_at_other_mu_star_K": {"0.10": 0.68, "0.16": 0.15}, "superconducting_temperature_anisotropic_K": 0.37, "superconducting_temperature_by_mcmillans_formula_K": 0.4, "superconducting_temperature_by_allen_and_dynes_formula_K": 0.41, "superconducting_gap_meV": 0.053, "london_penetration_depth_nm": 45, "coherence_length_nm": 1700, "sommerfeld_coefficient_with_phonon_enhancement_mJ_per_K2_per_mol_of_formula_units": 4.9, "states_of_both_spins_at_fermi_level_per_eV_per_atom": 0.72, "plasma_energy_eV": 5.3, "root_mean_square_fermi_speed_1e6_m_per_s": 0.62, "coupling_weighted_logarithmic_mean_phonon_energy_meV": 8.4, "coupling_weighted_root_mean_square_phonon_energy_meV": 9.9, "lambda_times_mean_square_phonon_energy_meV2": 44, "phonon_energy_below_which_half_of_lambda_lies_meV": 8.8, "highest_phonon_energy_meV": 18}, "measured": ["Measured: Sommerfeld coefficient 3 mJ/(K²·mol of atoms)."], "structure": {"cell": {"a": 3.987, "b": 11.176, "c": 4.541}, "sites": [["La", "4c", 0, 0.1352, 0.25], ["Pt", "4c", 0, 0.4081, 0.25]], "relaxed_in": "r²SCAN", "starting_structure": "a calculated one from the Materials Project"}, "ground_state": {"method": "r²SCAN", "program": "dft", "energy_above_hull_meV_per_atom": 0, "magnetic_order": "none"}, "notes_on_the_results": {"notes": ["The anisotropic transition temperature is from equations that let the gap vary over the Fermi surface, and follow the density of states away from the Fermi level. At a quarter of that temperature, the middle 90% of the states at the Fermi level have gaps of 0.046 to 0.063 meV, a spread of 32% of their mean. With a transition under 1 K, that spread is unsure, and isn't among the values.", "With an eighth of the points on the mesh for the Fermi surface, λ comes out within 1%, and the transition within 0.1 K. The full mesh's density of states is within 3% of the converged one. The phonons' own mesh wasn't refined. The phonons were calculated directly at none of the wavevectors that would double the primitive cell, so an instability there could be missed."]}, "run_times": {"this_property": ["r²SCAN single point (4 atoms, 100 k-points): 3 s on 4 vCPUs (AMD EPYC 9R45).", "r²SCAN relaxation, 2 runs (4 atoms, 4 steps): 12 s (420 k-points) and 22 s (2,112 k-points) on 4 vCPUs.", "r²SCAN DFPT electron–phonon coupling with its ground state, Boltzmann resistivity and Eliashberg equations (4 atoms, 405 k-points, 15-point q-mesh, 7,680-point fine k- and q-mesh): 13 min on 60 vCPUs (AMD EPYC).", "Together these used 13 vCPU-hours."]}}